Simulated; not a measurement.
{"material": "amorphous In₄₂Sn₂₇Ge₁₈Zr₁₃ oxide", "nominal_atomic_percent": {"Ge": 6.45, "In": 15.05, "O": 64.16, "Sn": 9.68, "Zr": 4.66}, "how_its_cells_were_made": "The learned potential PET-MAD-S 1.6 cooled 6 melts of about 101 atoms (starting temperature 3500 to 4000 K) at 77 to 87 K/ps, with its pressure corrected to DFT's, to 45% of their starting temperature, and then to 300 K in a few ps. VASP, in r²SCAN+rVV10 without spin, then relaxed each glass's atoms and volume at 0 K. Springs kept the hot anions from pairing. So fast a quench leaves more disorder than a real glass has, and the composition may really crystallise or unmix.", "cell": "Number 4 of 6. One cell's values scatter about the glass's.", "atoms_in_the_cell": {"Ge": 6, "In": 14, "O": 63, "Sn": 10, "Zr": 5}, "structure": {"method": "A learned potential's quench, last relaxed in r²SCAN+rVV10 by our DFT code.", "cubic_cell_side_angstrom": 10.8, "positions_angstrom": {"Ge": [[5.97, 0.33, 0.32], [3.22, 9.56, 2.23], [0.04, 0.78, 9.38], [6.57, 4.95, 1.62], [2.09, 5.96, 10.38], [8.61, 4.26, 5.64]], "In": [[1.6, 9.78, 6.72], [0.09, 7.61, 2.22], [6.95, 2.44, 3.8], [4.49, 3.86, 10.14], [3.12, 5.86, 2.66], [1.33, 3.05, 0.34], [6.44, 9.27, 7.29], [10.37, 4.2, 8.41], [4.88, 4.42, 5.48], [6.84, 5.63, 8.2], [0.34, 0.63, 2.99], [9.39, 1.13, 6.46], [7.01, 6.94, 4.49], [2.89, 5.84, 7.48]], "O": [[5.19, 3.87, 1.26], [3.24, 2.16, 0.28], [3.29, 9.94, 5.43], [10.58, 8.95, 9.7], [6.42, 6.33, 2.63], [8.35, 9.9, 6.6], [2.62, 1.14, 7.04], [5.4, 0.2, 7.41], [6.89, 1.67, 10.52], [4.79, 9.23, 3.08], [7.05, 4.87, 5.05], [4.44, 2.25, 8.75], [10.78, 8.41, 6.72], [5.6, 2.56, 6.26], [8.53, 2.58, 5.11], [1.32, 7.34, 0.62], [6.05, 0.57, 4.55], [8.21, 1.68, 8.04], [10.77, 0.12, 7.78], [0.58, 4.97, 10.45], [7.75, 3.69, 2.17], [1.4, 5.66, 3.87], [8.16, 9.44, 9.34], [3.2, 1.89, 4.53], [5.18, 0.82, 1.85], [10.57, 2.47, 1.76], [9.18, 7.59, 0.93], [0.64, 2.42, 4.21], [5.71, 8.26, 5.57], [4.33, 6.2, 4.28], [2.8, 4.64, 9.26], [3.27, 9.29, 0.54], [2.53, 8.14, 3.1], [3.46, 5.76, 0.68], [7.94, 1.01, 2.52], [9.98, 4.95, 4.78], [10.45, 10.73, 4.92], [10.52, 9.78, 1.87], [7.19, 7.58, 8.1], [10.76, 2.82, 6.77], [7.88, 8.87, 3.69], [2.37, 7.43, 6.04], [6.97, 9.82, 1.02], [0.6, 2.46, 9.3], [4.97, 10.55, 9.89], [4.97, 5.7, 7.16], [8.53, 4.53, 7.35], [9.16, 3.73, 10.36], [6.31, 3.92, 9.07], [8.7, 7.21, 5.82], [9.41, 6.33, 9.09], [2.71, 9.67, 8.47], [10.74, 7.93, 4.18], [2.32, 7.17, 9.11], [10.18, 5.46, 2.02], [2.85, 4.21, 6.07], [9.57, 0.72, 10.61], [2.47, 0.34, 2.56], [1.47, 0.22, 10.27], [7.25, 5.62, 0.14], [5.09, 3.33, 3.64], [0.72, 5.57, 7.23], [2.22, 3.72, 2.26]], "Sn": [[4.42, 0.87, 5.77], [9.28, 5.7, 0.2], [0.27, 4.09, 3.18], [1.75, 8.88, 10.1], [0.48, 6.56, 5.54], [6.35, 2.13, 8.12], [3.86, 8.1, 4.8], [1.74, 2.6, 5.91], [6.59, 10.24, 3.01], [9.34, 9.02, 5.1]], "Zr": [[3.78, 2.29, 2.47], [9.24, 8.16, 8.21], [9.01, 9.48, 0.33], [3.34, 0.69, 9.25], [8.57, 2.31, 0.79]]}}, "density": {"method": "The volume that VASP's r²SCAN+rVV10 gave after the learned potential's quench.", "known_error": "It was 4% from the measured density (root mean square) in 45 oxide glasses and dense films.", "g_per_cm3": 6.19}, "thermal_conductivity": {"method": "Calculated by the harmonic theory of Allen and Feldman, in r²SCAN+rVV10 without spin, by our plane-wave PAW DFT code. That relaxed the cell's atoms again at its volume, to 0.003 eV/Å, and found its force constants by perturbation theory, at 500 eV and Γ. They were interpolated to 4×4×4 wavevectors, with the long-ranged forces of the Born charges. A mode's diffusivity sums its couplings to the others by the heat flux, and we gave that sum's delta function a Gaussian's standard deviation of 1.1 meV, which is four spacings of the lower half of the modes. The modes have Bose–Einstein statistics, and the structure is frozen at every temperature. Anharmonicity, the long free paths of sound waves, any electrons' heat and a film's interfaces are left out.", "known_error": "It usually reads low, and it failed its check on films. For about 55 bulk oxide glasses at room temperature, it gave a median 0.8 of the measured value, and 0.65 to 1.1 for eight in ten. About a quarter of those were measured as diffusivities, which we multiplied by our own heat capacities. For 19 oxide and nitride films the median was 0.8 too, but that range was 0.5 to 1.6, and it predicted the changes between one laboratory's films no better than assuming none. In–Zn and In–Ga–Zn oxides read 0.45 to 0.75, and no oxide of Hf or Zr could be checked. Other temperatures are nearly unchecked, and the cold values can be much lower still, as Si₃N₄'s was at 100 K.", "cautions": ["Some of these results are doubtful; see the notes after them."], "at_300_k_w_per_m_k": 0.812, "along_x_y_and_z_at_300_k_w_per_m_k": [0.788, 0.838, 0.809], "by_temperature_w_per_m_k": {"100 K": 0.45, "150 K": 0.595, "200 K": 0.695, "250 K": 0.764, "300 K": 0.812, "400 K": 0.871, "500 K": 0.904, "600 K": 0.924}, "notes_on_the_results": {"cautions": ["In this cell, some interpolated modes away from Γ are imaginary, and are left out."]}}, "dielectric_response": {"method": "Perturbation theory in r²SCAN+rVV10 by our DFT code, on a shifted 2×2×2 mesh, with the ions' part from the harmonic modes at Γ. One soft mode can dominate that part in a cell.", "known_error": "These weren't themselves checked against measurements. In 356 oxide cells both constants were a median 2% above those of a method in VASP, whose static constant erred by about 25% against measured oxides. That one was 1.6 to 1.8 times too high for five of nine films with much La or Zr, and only 0.4 to 0.6 of the four highest measured constants, those of Nb₂O₅, SrTa₂O₆, LaLuO₃ and a bismuth borate.", "electronic_dielectric_constant": 4.19, "static_dielectric_constant": 17.7, "mean_born_charges_e": {"Ge": 3.47, "In": 3.38, "O": -2.14, "Sn": 4.11, "Zr": 5.08}}, "run_times": ["r²SCAN+rVV10 relaxation, perturbation theory with a field and Allen–Feldman sums in our DFT code (98 atoms): 568 s on 16 vCPUs (AMD EPYC)."]}